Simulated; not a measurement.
{"formula": "RbBaPuO4", "space_group": "I4mm", "property": "Bader charges", "method": {"name": "r²SCAN+U (U = 1 eV on Pu), with Bader's analysis of the density", "program": "our DFT code", "known_error": "In our tests on over 100 crystals, our DFT code's and VASP's mean charges of an element differed by 0.01 e in the median, and by about 0.3 e at most, in perchlorates, where our DFT code's match a calculation with all the electrons."}, "notes": ["Sites are numbered by element in the order of the structure's list, and are given only where an element's atoms differ by 0.05 e or more.", "A Bader charge is not an oxidation state: in a salt it's usually smaller, and in an alloy it also counts how the atoms share the space.", "Our own script averages the atoms' charges, and gives any maximum of the density on a bond between two like atoms of a non-metal or metalloid to those atoms.", "The values leave out spin–orbit coupling.", "The remaining notes are on the crystal's structure and ground state.", "With spin–orbit coupling a gap in r²SCAN+U is usually too narrow, so it needn't be nearer the real one than the gap without.", "r²SCAN+U can choose the wrong magnetic order, or give one to a crystal that really has none."], "caution": "The crystal's structure or ground state is in some doubt; see the notes after the results.", "values": {"mean_charges_e": {"Rb": 0.83, "Ba": 1.59, "Pu": 2.54, "O": -1.24}, "charges_of_unlike_sites_e": {"O1": -1.21, "O2": -1.21, "O3": -1.27}, "mean_basin_volumes_Å3": {"Rb": 24.6, "Ba": 26.4, "Pu": 14.5, "O": 15.9}}, "structure": {"cell": {"a": 4.392, "c": 13.387}, "sites": [["Rb", "2a", 0, 0, 0], ["Ba", "2a", 0, 0, 0.2943], ["Pu", "2a", 0, 0, 0.6451], ["O", "2a", 0, 0, 0.494], ["O", "2a", 0, 0, 0.797], ["O", "4b", 0, 0.5, 0.1583]], "relaxed_in": "r²SCAN+U (U = 1 eV on Pu)", "starting_structure": "a calculated one from the Alexandria database"}, "ground_state": {"method": "r²SCAN+U", "program": "our DFT code", "energy_above_hull_meV_per_atom": 0, "magnetic_order": "antiferromagnetic"}, "notes_on_the_results": {"notes": ["The remaining notes are on the crystal's structure and ground state.", "The ground state's moments on plutonium are the spins alone, without the orbital moments that spin–orbit coupling brings. The real moments on plutonium, and their order, may be quite different, or they may vanish."]}, "run_times": {"this_property": ["Our DFT code, r²SCAN+U single point with Bader charges (14 atoms, 150 k-points, spin-polarised): 32 s on 16 vCPUs (Intel Xeon)."]}}